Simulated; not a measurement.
{"material": "Si₀.₁₅₆₂₅Ge₀.₈₄₃₇₅/Si₀.₄₆₈₇₅Ge₀.₄₆₈₇₅Sn₀.₀₆₂₅ on Si₀.₅Ge₀.₅(001)", "family": "junctions of silicon, germanium and tin", "design": {"substrate": "Si0.5Ge0.5", "face": "001", "first": "Si0.15625Ge0.84375", "second": "Si0.46875Ge0.46875Sn0.0625"}, "junction": "Si₀.₁₅₆₂₅Ge₀.₈₄₃₇₅/Si₀.₄₆₈₇₅Ge₀.₄₆₈₇₅Sn₀.₀₆₂₅ on Si₀.₅Ge₀.₅(001)", "substrate": "Si0.5Ge0.5", "face": "001", "method": "VASP. Each layer is strained to the substrate's lattice and relaxed in r²SCAN+rVV10. Its band edges are HSE06's, plus the shift that spin–orbit coupling gives the valence edge in r²SCAN. A superlattice of the two, relaxed in r²SCAN, lines them up. An alloy's conduction edge is the centre of its lowest unfolded valley. Its valence edge comes from the centre of its cell's three top levels, split again by the standard three-band formula, with its parents' calculated splitting under this strain and the cell's own strength of spin–orbit coupling.", "check_against_measurements": {"summary": "Against 19 measured junctions on (001), the barrier for holes missed by 0.10 eV on average, which passed narrowly. Most were measured by only one laboratory each, 17 have pure silicon as one side, and only three differ in tin, by up to 10%. The four barriers for electrons all join silicon to alloys with at most 35% germanium, so those in germanium-rich or tin alloys are unchecked, as are junctions of germanium with its tin alloys, the (110) face and the gaps.", "properties": {"barrier for holes": {"bar": "met", "least_change_taken_as_resolved": "0.2 eV"}, "barrier for electrons": {"bar": "missed, with only four measured junctions against the six needed, though those were 0.05 eV off on average", "least_change_taken_as_resolved": "0.2 eV"}}}, "limits": "The atoms are at rest and the interfaces abrupt. Each layer is taken as coherent and uniform, whether or not it could be grown so. This method's gaps are mostly too small, by up to about 0.3 eV in cubic III–V compounds, 0.5 in cubic II–VI ones and 0.9 in ZnO, so it can close a narrow gap that is really open. Against the centre of the top levels in cells of 256 atoms, in r²SCAN without spin–orbit coupling, an alloy's valence edge was mostly within 0.04 eV, but up to 0.12 too low in alloys of very unlike anions, whose highest, partly localised level lay up to 0.18 above it. The small cell also mixes the valleys, so the conduction edge can lie 0.3 eV above the cell's lowest level, and is then uncertain by about 0.1.", "definition": "A barrier is the step in energy that a carrier meets in passing from the first layer into the second, as the mean of the superlattice's two interfaces. For electrons it is the second layer's conduction edge less the first's, and for holes the first layer's valence edge less the second's.", "barriers_eV": {"HSE06": {"electrons": -0.168, "holes": 0.179}, "HSE06 with spin–orbit coupling": {"electrons": -0.168, "holes": 0.19}}, "alignment_as_calculated": "of type II, with electrons in the second layer and holes in the first, whose edges lie 0.63 eV apart, though its smaller barrier is near enough to zero for the method's error to change the type", "first_layer": {"material": "Si0.15625Ge0.84375", "cell": "one special quasirandom structure of 32 atoms", "unstrained_a_by_Vegards_law_A": 5.616, "mean_strain_in_plane_percent": -1.34, "strain_along_growth_axis_percent": 0.86, "mean_tensile_stress_in_plane_GPa": -2.0, "mean_bond_lengths_A": {"Ge–Ge": 2.43, "Si–Ge": 2.39, "Si–Si": 2.352}, "band_gap_eV": {"HSE06": 0.88, "HSE06 with spin–orbit coupling": 0.794}, "HSE06_valleys_above_conduction_edge_eV": {"Δ": [0.0, 0.0, 0.19], "L": [0.09, 0.11, 0.1, 0.1], "X": [0.13, 0.14, 0.32], "Γ": [0.63]}, "splitting_of_top_two_valence_bands_from_its_parents_under_this_strain_eV": 0.095, "small_cells_own_highest_level_above_the_valence_edge_eV": -0.002, "structure_before_relaxing": {"cell_A": [[7.836, 0.0, 0.0], [0.0, 7.836, 0.0], [0.0, 0.0, 11.375]], "symbols": ["Si", "Ge", "Ge", "Ge", "Si", "Ge", "Ge", "Ge", "Ge", "Ge", "Ge", "Ge", "Si", "Ge", "Ge", "Ge", "Ge", "Ge", "Si", "Si", "Ge", "Ge", "Ge", "Ge", "Ge", "Ge", "Ge", "Ge", "Ge", "Ge", "Ge", "Ge"], "positions_A": [[0.0, 0.0, 0.711], [1.959, 0.0, 2.133], [1.959, 1.959, 3.555], [0.0, 1.959, 4.976], [0.0, 0.0, 6.398], [1.959, 0.0, 7.82], [1.959, 1.959, 9.242], [0.0, 1.959, 10.664], [0.0, 3.918, 0.711], [1.959, 3.918, 2.133], [1.959, 5.877, 3.555], [0.0, 5.877, 4.976], [0.0, 3.918, 6.398], [1.959, 3.918, 7.82], [1.959, 5.877, 9.242], [0.0, 5.877, 10.664], [3.918, 0.0, 0.711], [5.877, 0.0, 2.133], [5.877, 1.959, 3.555], [3.918, 1.959, 4.976], [3.918, 0.0, 6.398], [5.877, 0.0, 7.82], [5.877, 1.959, 9.242], [3.918, 1.959, 10.664], [3.918, 3.918, 0.711], [5.877, 3.918, 2.133], [5.877, 5.877, 3.555], [3.918, 5.877, 4.976], [3.918, 3.918, 6.398], [5.877, 3.918, 7.82], [5.877, 5.877, 9.242], [3.918, 5.877, 10.664]]}, "structure_after_relaxing": {"cell_A": [[7.836, 0.0, 0.0], [0.0, 7.836, 0.0], [0.0, 0.0, 11.329]], "symbols": ["Si", "Ge", "Ge", "Ge", "Si", "Ge", "Ge", "Ge", "Ge", "Ge", "Ge", "Ge", "Si", "Ge", "Ge", "Ge", "Ge", "Ge", "Si", "Si", "Ge", "Ge", "Ge", "Ge", "Ge", "Ge", "Ge", "Ge", "Ge", "Ge", "Ge", "Ge"], "positions_A": [[-0.005, 0.008, 0.722], [1.931, 0.006, 2.115], [1.974, 1.954, 3.57], [-0.027, 1.959, 4.979], [-0.003, 0.005, 6.366], [1.936, 0.008, 7.753], [1.947, 1.955, 9.197], [-0.0, 1.931, 10.643], [-0.006, 3.909, 0.72], [1.958, 3.912, 2.136], [1.945, 5.881, 3.546], [-0.001, 5.877, 5.004], [-0.003, 3.913, 6.366], [1.932, 3.911, 7.759], [1.95, 5.881, 9.192], [-0.004, 5.905, 10.65], [3.922, 0.004, 0.715], [5.904, 0.032, 2.137], [5.864, 1.954, 3.569], [3.944, 1.955, 4.928], [3.923, 0.031, 6.343], [5.901, 0.003, 7.759], [5.889, 1.955, 9.197], [3.918, 1.958, 10.608], [3.923, 3.914, 0.715], [5.877, 3.886, 2.162], [5.89, 5.882, 3.546], [3.918, 5.882, 4.949], [3.923, 3.887, 6.343], [5.905, 3.915, 7.766], [5.886, 5.881, 9.193], [3.922, 5.878, 10.614]]}}, "second_layer": {"material": "Si0.46875Ge0.46875Sn0.0625", "cell": "one special quasirandom structure of 32 atoms", "unstrained_a_by_Vegards_law_A": 5.603, "mean_strain_in_plane_percent": -1.11, "strain_along_growth_axis_percent": 0.63, "mean_tensile_stress_in_plane_GPa": -1.6, "mean_bond_lengths_A": {"Ge–Ge": 2.436, "Ge–Sn": 2.567, "Si–Ge": 2.395, "Si–Si": 2.359, "Si–Sn": 2.526}, "band_gap_eV": {"HSE06": 0.891, "HSE06 with spin–orbit coupling": 0.817}, "HSE06_valleys_above_conduction_edge_eV": {"Δ": [0.0, 0.0, 0.11], "X": [0.08, 0.11, 0.2], "L": [0.42, 0.41, 0.4, 0.4], "Γ": [1.33]}, "splitting_of_top_two_valence_bands_from_its_parents_under_this_strain_eV": 0.078, "small_cells_own_highest_level_above_the_valence_edge_eV": 0.02, "structure_before_relaxing": {"cell_A": [[7.836, 0.0, 0.0], [0.0, 7.836, 0.0], [0.0, 0.0, 11.324]], "symbols": ["Si", "Ge", "Si", "Si", "Si", "Ge", "Ge", "Ge", "Si", "Si", "Ge", "Si", "Si", "Si", "Si", "Ge", "Ge", "Sn", "Ge", "Si", "Ge", "Ge", "Si", "Ge", "Ge", "Si", "Si", "Si", "Ge", "Sn", "Ge", "Ge"], "positions_A": [[0.0, 0.0, 0.708], [1.959, 0.0, 2.123], [1.959, 1.959, 3.539], [0.0, 1.959, 4.954], [0.0, 0.0, 6.37], [1.959, 0.0, 7.785], [1.959, 1.959, 9.201], [0.0, 1.959, 10.616], [0.0, 3.918, 0.708], [1.959, 3.918, 2.123], [1.959, 5.877, 3.539], [0.0, 5.877, 4.954], [0.0, 3.918, 6.37], [1.959, 3.918, 7.785], [1.959, 5.877, 9.201], [0.0, 5.877, 10.616], [3.918, 0.0, 0.708], [5.877, 0.0, 2.123], [5.877, 1.959, 3.539], [3.918, 1.959, 4.954], [3.918, 0.0, 6.37], [5.877, 0.0, 7.785], [5.877, 1.959, 9.201], [3.918, 1.959, 10.616], [3.918, 3.918, 0.708], [5.877, 3.918, 2.123], [5.877, 5.877, 3.539], [3.918, 5.877, 4.954], [3.918, 3.918, 6.37], [5.877, 3.918, 7.785], [5.877, 5.877, 9.201], [3.918, 5.877, 10.616]]}, "structure_after_relaxing": {"cell_A": [[7.836, 0.0, 0.0], [0.0, 7.836, 0.0], [0.0, 0.0, 11.277]], "symbols": ["Si", "Ge", "Si", "Si", "Si", "Ge", "Ge", "Ge", "Si", "Si", "Ge", "Si", "Si", "Si", "Si", "Ge", "Ge", "Sn", "Ge", "Si", "Ge", "Ge", "Si", "Ge", "Ge", "Si", "Si", "Si", "Ge", "Sn", "Ge", "Ge"], "positions_A": [[0.107, -0.0, 0.652], [1.926, 0.035, 2.136], [1.946, 1.973, 3.524], [0.061, 1.967, 4.952], [0.004, -0.0, 6.297], [1.931, -0.029, 7.728], [1.943, 2.005, 9.107], [0.008, 1.972, 10.607], [0.004, 3.916, 0.767], [1.932, 3.892, 2.14], [1.946, 5.869, 3.52], [0.008, 5.868, 4.952], [0.125, 3.92, 6.26], [1.926, 3.948, 7.721], [1.942, 5.833, 9.11], [0.067, 5.859, 10.606], [3.807, -0.0, 0.653], [5.9, -0.029, 2.134], [5.891, 2.071, 3.627], [3.861, 1.971, 4.902], [3.92, -0.0, 6.291], [5.91, 0.03, 7.738], [5.893, 1.878, 9.236], [3.912, 1.972, 10.549], [3.919, 3.916, 0.766], [5.908, 3.944, 2.149], [5.891, 5.759, 3.629], [3.913, 5.864, 4.902], [3.787, 3.92, 6.266], [5.901, 3.892, 7.725], [5.892, 5.957, 9.235], [3.853, 5.859, 10.549]]}}, "superlattice_before_relaxing": {"cell_A": [[7.836, 0.0, 0.0], [0.0, 7.836, 0.0], [0.0, 0.0, 33.908]], "symbols": ["Si", "Ge", "Ge", "Ge", "Si", "Ge", "Ge", "Ge", "Ge", "Ge", "Ge", "Ge", "Si", "Ge", "Ge", "Ge", "Ge", "Ge", "Si", "Si", "Ge", "Ge", "Ge", "Ge", "Ge", "Ge", "Ge", "Ge", "Ge", "Ge", "Ge", "Ge", "Si", "Ge", "Ge", "Ge", "Ge", "Ge", "Ge", "Ge", "Ge", "Ge", "Si", "Si", "Ge", "Ge", "Ge", "Ge", "Si", "Ge", "Si", "Si", "Si", "Ge", "Ge", "Ge", "Si", "Si", "Ge", "Si", "Si", "Si", "Si", "Ge", "Ge", "Sn", "Ge", "Si", "Ge", "Ge", "Si", "Ge", "Ge", "Si", "Si", "Si", "Ge", "Sn", "Ge", "Ge", "Si", "Ge", "Si", "Si", "Si", "Si", "Ge", "Si", "Ge", "Sn", "Ge", "Si", "Ge", "Si", "Si", "Si"], "positions_A": [[7.831, 0.008, 0.722], [1.931, 0.006, 2.115], [1.974, 1.954, 3.57], [7.809, 1.959, 4.979], [7.833, 0.005, 6.366], [1.936, 0.008, 7.753], [1.947, 1.955, 9.197], [7.836, 1.931, 10.643], [7.83, 3.909, 0.72], [1.958, 3.912, 2.136], [1.945, 5.881, 3.546], [7.835, 5.877, 5.004], [7.833, 3.913, 6.366], [1.932, 3.911, 7.759], [1.95, 5.881, 9.192], [7.832, 5.905, 10.65], [3.922, 0.004, 0.715], [5.904, 0.032, 2.137], [5.864, 1.954, 3.569], [3.944, 1.955, 4.928], [3.923, 0.031, 6.343], [5.901, 0.003, 7.759], [5.889, 1.955, 9.197], [3.918, 1.958, 10.608], [3.923, 3.914, 0.715], [5.877, 3.886, 2.162], [5.89, 5.882, 3.546], [3.918, 5.882, 4.949], [3.923, 3.887, 6.343], [5.905, 3.915, 7.766], [5.886, 5.881, 9.193], [3.922, 5.878, 10.614], [7.831, 0.008, 12.05], [1.931, 0.006, 13.443], [1.974, 1.954, 14.898], [7.809, 1.959, 16.308], [7.83, 3.909, 12.049], [1.958, 3.912, 13.465], [1.945, 5.881, 14.875], [7.835, 5.877, 16.332], [3.922, 0.004, 12.044], [5.904, 0.032, 13.466], [5.864, 1.954, 14.897], [3.944, 1.955, 16.257], [3.923, 3.914, 12.043], [5.877, 3.886, 13.49], [5.89, 5.882, 14.875], [3.918, 5.882, 16.278], [0.107, 7.836, 17.645], [1.926, 0.035, 19.129], [1.946, 1.973, 20.517], [0.061, 1.967, 21.945], [0.004, 7.836, 23.29], [1.931, 7.807, 24.721], [1.943, 2.005, 26.101], [0.008, 1.972, 27.6], [0.004, 3.916, 17.761], [1.932, 3.892, 19.133], [1.946, 5.869, 20.513], [0.008, 5.868, 21.945], [0.125, 3.92, 23.254], [1.926, 3.948, 24.715], [1.942, 5.833, 26.103], [0.067, 5.859, 27.599], [3.807, 7.836, 17.646], [5.9, 7.807, 19.127], [5.891, 2.071, 20.62], [3.861, 1.971, 21.895], [3.92, 7.836, 23.284], [5.91, 0.03, 24.731], [5.893, 1.878, 26.229], [3.912, 1.972, 27.542], [3.919, 3.916, 17.759], [5.908, 3.944, 19.142], [5.891, 5.759, 20.622], [3.913, 5.864, 21.895], [3.787, 3.92, 23.26], [5.901, 3.892, 24.718], [5.892, 5.957, 26.228], [3.853, 5.859, 27.542], [0.107, 7.836, 28.922], [1.926, 0.035, 30.406], [1.946, 1.973, 31.794], [0.061, 1.967, 33.222], [0.004, 3.916, 29.038], [1.932, 3.892, 30.41], [1.946, 5.869, 31.79], [0.008, 5.868, 33.222], [3.807, 7.836, 28.923], [5.9, 7.807, 30.404], [5.891, 2.071, 31.897], [3.861, 1.971, 33.172], [3.919, 3.916, 29.036], [5.908, 3.944, 30.419], [5.891, 5.759, 31.899], [3.913, 5.864, 33.172]]}, "superlattice_after_relaxing": {"cell_A": [[7.836, 0.0, 0.0], [0.0, 7.836, 0.0], [0.0, 0.0, 33.908]], "symbols": ["Si", "Ge", "Ge", "Ge", "Si", "Ge", "Ge", "Ge", "Ge", "Ge", "Ge", "Ge", "Si", "Ge", "Ge", "Ge", "Ge", "Ge", "Si", "Si", "Ge", "Ge", "Ge", "Ge", "Ge", "Ge", "Ge", "Ge", "Ge", "Ge", "Ge", "Ge", "Si", "Ge", "Ge", "Ge", "Ge", "Ge", "Ge", "Ge", "Ge", "Ge", "Si", "Si", "Ge", "Ge", "Ge", "Ge", "Si", "Ge", "Si", "Si", "Si", "Ge", "Ge", "Ge", "Si", "Si", "Ge", "Si", "Si", "Si", "Si", "Ge", "Ge", "Sn", "Ge", "Si", "Ge", "Ge", "Si", "Ge", "Ge", "Si", "Si", "Si", "Ge", "Sn", "Ge", "Ge", "Si", "Ge", "Si", "Si", "Si", "Si", "Ge", "Si", "Ge", "Sn", "Ge", "Si", "Ge", "Si", "Si", "Si"], "positions_A": [[7.828, 0.009, 0.651], [1.931, -0.001, 2.061], [1.974, 1.937, 3.545], [7.807, 1.952, 4.956], [7.83, 0.005, 6.35], [1.935, 0.008, 7.739], [1.946, 1.953, 9.19], [7.833, 1.927, 10.64], [7.849, 3.901, 0.714], [1.956, 3.914, 2.148], [1.945, 5.894, 3.529], [7.829, 5.882, 4.979], [7.832, 3.912, 6.343], [1.931, 3.911, 7.745], [1.95, 5.884, 9.184], [7.83, 5.912, 10.646], [3.923, 0.002, 0.639], [5.902, 0.038, 2.085], [5.862, 1.947, 3.541], [3.944, 1.947, 4.906], [3.925, 0.03, 6.329], [5.902, 0.004, 7.745], [5.891, 1.951, 9.186], [3.922, 1.954, 10.602], [3.898, 3.909, 0.705], [5.874, 3.877, 2.133], [5.889, 5.886, 3.505], [3.923, 5.887, 4.925], [3.923, 3.887, 6.32], [5.906, 3.914, 7.751], [5.888, 5.885, 9.181], [3.926, 5.885, 10.607], [7.832, 0.01, 12.065], [1.933, 0.01, 13.469], [1.978, 1.993, 14.897], [7.819, 1.997, 16.317], [7.822, 3.911, 12.036], [1.96, 3.913, 13.427], [1.949, 5.849, 14.865], [7.859, 5.845, 16.347], [3.924, 0.005, 12.057], [5.906, 0.033, 13.493], [5.865, 1.97, 14.914], [3.939, 1.991, 16.27], [3.934, 3.916, 12.028], [5.878, 3.893, 13.493], [5.893, 5.873, 14.906], [3.903, 5.852, 16.296], [0.072, 7.847, 17.633], [1.932, 0.044, 19.083], [1.947, 1.965, 20.513], [0.071, 1.966, 21.957], [0.006, 7.834, 23.297], [1.929, 7.805, 24.732], [1.94, 2.006, 26.11], [0.012, 1.968, 27.619], [-0.001, 3.912, 17.787], [1.938, 3.887, 19.138], [1.953, 5.881, 20.496], [0.014, 5.871, 21.941], [0.131, 3.924, 23.258], [1.923, 3.95, 24.724], [1.94, 5.832, 26.113], [0.073, 5.862, 27.617], [3.849, 7.876, 17.619], [5.9, 7.82, 19.158], [5.894, 2.077, 20.654], [3.854, 1.97, 21.907], [3.918, 7.835, 23.296], [5.912, 0.03, 24.742], [5.895, 1.876, 26.245], [3.907, 1.969, 27.556], [3.928, 3.886, 17.762], [5.906, 3.934, 19.165], [5.888, 5.758, 20.632], [3.91, 5.867, 21.9], [3.781, 3.922, 23.267], [5.903, 3.892, 24.728], [5.894, 5.959, 26.245], [3.846, 5.859, 27.554], [0.12, 7.833, 28.95], [1.927, 0.029, 30.462], [1.946, 1.994, 31.835], [0.031, 1.96, 33.224], [0.005, 3.917, 29.051], [1.929, 3.89, 30.427], [1.943, 5.84, 31.843], [-0.018, 5.867, 33.251], [3.789, 7.832, 28.941], [5.893, 7.798, 30.401], [5.884, 2.064, 31.884], [3.881, 1.987, 33.194], [3.915, 3.917, 29.049], [5.908, 3.946, 30.427], [5.887, 5.76, 31.906], [3.93, 5.841, 33.208]]}, "run_times": ["r²SCAN+rVV10 relaxation of a strained layer in VASP, 2 runs (32 atoms): 1,288 to 2,492 s each on 16 vCPUs (AMD EPYC, Intel Xeon).", "r²SCAN and HSE06 levels of a strained layer in VASP, 2 runs (32 atoms): 2,238 to 2,894 s each on 16 vCPUs (AMD EPYC).", "r²SCAN levels of a strained layer, without and with spin–orbit coupling, in VASP, 2 runs (32 atoms): 524 to 736 s each on 16 vCPUs (Intel Xeon).", "r²SCAN relaxation of the superlattice in VASP (96 atoms): 4,526 s on 60 vCPUs (AMD EPYC)."]}